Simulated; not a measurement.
{"formula": "Al2O3", "space_group": "R-3c", "property": "surface energy and band edges", "of": {"face": "(1 0 -1 1)", "termination": "O, with Al at 0.36 Å, O at 0.76 Å and Al at 1.16 Å beneath it as cut"}, "method": {"name": "r²SCAN on a slab, with HSE06 for the band edges that are marked so", "program": "dft", "known_error": "In our tests on ten faces, ionisation energies were on average 0.4 eV off in HSE06 and 0.8 in r²SCAN, and up to 1.1 and 1.7 too low (MgO), and seven faces' affinities 0.3 and 0.4 eV off on average, and up to 0.9 and 1.2; the surface energy is untested."}, "notes": ["The band edges are the crystal's own, and leave out the face's states in the gap.", "The cut breaks 27.7 Al–O (1.86 to 1.97 Å) bonds per nm², for the two new faces together.", "The slab is bare and stoichiometric. A learned potential (PET-OMat) chose its cut and starting positions, from which r²SCAN relaxed it, with its middle held. A reconstruction may have been missed.", "The remaining notes are on the crystal's structure and ground state.", "The gap in r²SCAN is typically 20 to 30% too narrow, by our tests."], "caution": "Some of these results are doubtful; see the notes after them.", "structure": {"cell": {"a": 4.759, "c": 12.995}, "sites": [["Al", "12c", 0, 0, 0.1481], ["O", "18e", 0.3064, 0, 0.25]], "relaxed_in": "r²SCAN", "starting_structure": "a measured one from the Crystallography Open Database", "slab": {"atoms": 50, "thickness_A": 19.6, "surface_cell": {"a": 4.76, "b": 5.13, "gamma": 117.6}}}, "values": {"surface_energy_J_per_m2": 2.44, "ionisation_energy_eV": 8.61, "electron_affinity_eV": 1.48, "ionisation_energy_hse06_eV": 9.38, "electron_affinity_hse06_eV": 1.27, "gap_at_face_eV": 4.67, "filled_surface_states_above_valence_top_eV": 1.17, "empty_surface_states_below_conduction_bottom_eV": 1.29, "tensile_surface_stress_averaged_over_directions_N_per_m": 0.0, "outer_atoms_move_out_from_slab_middle_A": {"O": 0.13}}, "measured": ["Measured on Al2O3 (phase not stated): electron affinity 1 eV.", "Measured on Al2O3 (phase not stated): electron affinity 1.35 eV.", "Measured on Al2O3 (R-3c): mean surface energy 1 J/m² (from equilibrium with liquid nickel, sessile drop)."], "ground_state": {"method": "r²SCAN", "program": "dft", "energy_above_hull_meV_per_atom": 0, "magnetic_order": "none"}, "notes_on_the_results": {"notes": ["The gap is wider than any in our tests, so the band edges may be off by more than in those."]}, "run_times": {"this_property": ["The learned potential PET-OMat, first guess at the structure, which DFT may not use (10 atoms): 11 s on 4 vCPUs (AMD EPYC).", "The learned potential PET-OMat, screening and relaxations of candidate slabs, 3 runs (at most 128 atoms): from 61 s (1 face) to 5.0 min (13 faces) on 16 vCPUs, summing to 7.3 min.", "r²SCAN relaxation in a fixed cell, 6 runs (16 k-points, cell with vacuum): from 20 s (30 atoms, 5 steps) to 2.1 min (50 atoms, 8 steps) on 16 vCPUs, summing to 5.5 min.", "r²SCAN single point, 8 runs: from 3 s (10 atoms, 140 k-points) to 20 s (30 atoms, 25 k-points, cell with vacuum) on 4 vCPUs, summing to 84 s.", "r²SCAN single point, 4 runs (cell with vacuum): from 7 s to 37 s (both of those: 50 atoms, 20 k-points) on 16 vCPUs, summing to 61 s.", "r²SCAN single point with band energies, 3 runs (50 atoms, cell with vacuum): from 15 s (20 k-points, bands at 28 k-points) to 56 s (20 k-points, bands at 38 k-points) on 16 vCPUs (AMD EPYC), summing to 94 s.", "r²SCAN single point with band energies, 2 runs (10 atoms, bands at 1 k-point): 5 s (4×4×4 k-mesh) and 5 s (108 k-points) on 4 vCPUs (Intel Xeon).", "HSE06 single point with band energies (10 atoms, 4×4×4 k-mesh, bands at 1 k-point): 11 s on 16 vCPUs (Intel Xeon).", "HSE06 single point, 3 runs (30 atoms, 9 k-points, cell with vacuum): 30 s to 2.5 min each on 16 vCPUs, summing to 3.8 min.", "Together these used 5.3 vCPU-hours.", "These runs were for 3 cuts of its faces together."]}}